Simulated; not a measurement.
{"formula": "ScMg2Pt2", "space_group": "Pmmn", "property": "electric field gradients and quadrupole couplings", "method": {"name": "r²SCAN", "program": "dft", "known_error": "These runs use's own PAW data, which differ from the ground state's."}, "notes": ["The gradients are for atoms at rest. Vzz is the tensor's principal value of largest size. A coupling is the size of eQVzz/h, for the isotope's tabulated quadrupole moment Q (Stone, IAEA, INDC(NDS)-0833, 2021). A site's number counts its element's sites in the structure's order.", "Spin–orbit coupling is left out, which can move the gradients at and beside Pt. In our tests it moved some heavy elements' by next to nothing, and Bi's in Bi₂Se₃ by over half."], "caution": "Some of these results are doubtful; see the notes after them.", "structure": {"origin_choice": 2, "cell": {"a": 4.475, "b": 4.485, "c": 9.563}, "sites": [["Sc", "2a", 0.25, 0.25, 0.1712], ["Mg", "2a", 0.25, 0.25, 0.5079], ["Mg", "2a", 0.25, 0.25, 0.8281], ["Pt", "2b", 0.25, 0.75, 0.0068], ["Pt", "2b", 0.25, 0.75, 0.6651]], "relaxed_in": "r²SCAN", "starting_structure": "a calculated one from the Alexandria database"}, "values": {"sites": {"Sc": {"Vzz_1e21_V_per_m2": 1.78, "asymmetry": 0.96, "isotope": "45Sc", "quadrupole_coupling_size_MHz": 9.45, "highest_NQR_line_MHz": 1.83}, "Mg1": {"Vzz_1e21_V_per_m2": 0.47, "asymmetry": 0.78, "isotope": "25Mg", "quadrupole_coupling_size_MHz": 2.27, "highest_NQR_line_MHz": 0.623}, "Mg2": {"Vzz_1e21_V_per_m2": 0.63, "asymmetry": 0.99, "isotope": "25Mg", "quadrupole_coupling_size_MHz": 3.01, "highest_NQR_line_MHz": 0.798}, "Pt1": {"Vzz_1e21_V_per_m2": 4.86, "asymmetry": 0.83, "Vzz_axis": "along c"}, "Pt2": {"Vzz_1e21_V_per_m2": 7.49, "asymmetry": 0.72, "Vzz_axis": "along a"}}}, "ground_state": {"method": "r²SCAN", "program": "dft", "energy_above_hull_meV_per_atom": 77, "magnetic_order": "none"}, "notes_on_the_results": {"notes": ["By Löwdin's projections in the DFT code, Pt1's d orbitals hold 9.21 electrons, and dxy + dx²−y² − (dxz + dyz)/2 − dz² is −0.03, with z along the axis of Vzz; Pt2's d orbitals hold 9.42 electrons, and dxy + dx²−y² − (dxz + dyz)/2 − dz² is +0.05, with z along the axis of Vzz. These counts move charge from anions to cations, so they compare only between sites with like neighbours, and to about 0.03 electron. A positive imbalance makes Vzz more positive, but uneven p orbitals, which aren't counted, often outweigh it.", "The gradient at Pt1 and Pt2 is what is left of large parts that cancel.", "At Sc, Mg1 and Mg2, a coarser mesh of k-points may change the gradient by up to a quarter, or by 0.04 × 10²¹ V/m² where it is small.", "We haven't compared a gradient at Pt1 and Pt2 with measurement, so the known error doesn't cover it.", "Where the asymmetry is near 1, Vzz's sign and axis say little."]}, "run_times": {"this_property": ["r²SCAN single point with electric field gradients (10 atoms, 2,028 k-points): 3.3 min on 4 vCPUs (Intel Xeon).", "r²SCAN single point with electric field gradients on a coarser k-mesh as a check (10 atoms, 968 k-points): 81 s on 4 vCPUs (Intel Xeon).", "r²SCAN single point (10 atoms, 486 k-points): 46 s on 4 vCPUs (AMD EPYC).", "Together these used 22 vCPU-minutes."]}}